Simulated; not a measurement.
{"formula": "Cu2MoO4", "space_group": "Fd-3m", "property": "dielectric response", "method": {"name": "r²SCAN perturbation theory, at 0 K", "program": "dft", "known_error": "In our tests against measurements, in r²SCAN, electronic permittivities over 5, in transition metals' compounds, were typically 16% too high (12 crystals), and static ones under 20 in those compounds were 13% off (10, mostly measured at room temperature)."}, "notes": ["In our tests on crystals that have gaps under 1.5 eV and no Pb or Bi, the electronic permittivity was up to 40% off.", "Our six compounds of Cu had electronic permittivities 15 to 38% too high.", "The indices and the reflectance, at normal incidence, hold well below the gap and above the vibrations, and the polarisability is by Clausius and Mossotti's relation.", "Tensors have x along a and y in the plane of a and b, and a Born tensor is that of the atom at its site's listed position, with a row for each direction of the field.", "The listed frequencies are harmonic, at Γ and transverse, with each degenerate set given once. Stability away from Γ wasn't calculated.", "The remaining notes are on the crystal's structure and ground state.", "r²SCAN binds monovalent Cu in oxides too weakly against divalent Cu and the metal, by about 0.1 eV for each Cu atom in our test against measurement. So it makes Cu₂O unstable against CuO and Cu, though the real one is stable.", "r²SCAN puts Cu's and Ag's filled d levels too high, so such a compound's gap is typically 0.8 to 1.5 eV too narrow, and can close."], "caution": "Some of these results are doubtful; see the notes after them.", "structure": {"origin_choice": 2, "cell": {"a": 8.577}, "sites": [["Cu", "16c", 0, 0, 0], ["Mo", "8b", 0.375, 0.375, 0.375], ["O", "32e", 0.2531, 0.2531, 0.2531]], "relaxed_in": "r²SCAN", "starting_structure": "a calculated one from the Open Quantum Materials Database"}, "values": {"static_permittivity": 15.0, "electronic_permittivity": 11.2, "ionic_permittivity": 3.77, "refractive_index": 3.35, "principal_refractive_indices": [3.346, 3.346, 3.346], "birefringence": 0.0, "reflectance_below_the_gap": 0.291, "electronic_polarisability_Å3_per_formula_unit": 14.5, "static_permittivity_tensor": [[15.0, 0, 0], [0, 15.0, 0], [0, 0, 15.0]], "electronic_permittivity_tensor": [[11.2, 0, 0], [0, 11.2, 0], [0, 0, 11.2]], "born_charges_e": [{"site": "Cu", "mean": 0.96}, {"site": "Mo", "mean": 3.5}, {"site": "O", "mean": -1.36, "tensor": [[-1.36, -0.81, -0.81], [-0.81, -1.36, -0.81], [-0.81, -0.81, -1.36]]}], "infrared_active_frequencies_cm-1": [90, 158, 249, 716], "permittivity_that_each_adds": [0.77, 1.82, 0.15, 1.03], "other_optical_frequencies_cm-1": [87, 87, 98, 117, 149, 227, 253, 352, 376, 687, 729, 738], "highest_polar_longitudinal_frequency_cm-1": 748}, "ground_state": {"method": "r²SCAN", "program": "dft", "energy_above_hull_meV_per_atom": 104, "magnetic_order": "none"}, "notes_on_the_results": {"notes": ["The k-mesh may be coarse for the vibrations. It wasn't refined further, since a small error in their forces would change the static permittivity by under 4%.", "The least direct gap is only 1.03 eV in r²SCAN, whose gaps are usually too narrow, so the electronic permittivity and the figures that grow with it may be too large. In our tests r²SCAN's ε∞ was 7% above measurement in GaAs, but 29% in Cu₂O, whose band edge has d states.", "Of the 3.77 that the ions add to the mean permittivity, 1.82 comes from the vibration at 158 cm⁻¹ (kinetic energy 65% Cu and 27% O), 1.03 from that at 716 cm⁻¹ (79% O and 21% Mo) and 0.77 from that at 90 cm⁻¹ (81% Cu and 15% Mo). The polar vibrations' mean frequency, weighted by what each adds and taken over inverse squares, is 148 cm⁻¹.", "The lowest optical vibration's kinetic energy is 100% O, and the highest one's 100% O.", "The structure's symmetry forbids piezoelectricity."]}, "run_times": {"this_property": ["r²SCAN DFPT Γ-point phonons, permittivity and Born charges with their ground state (14 atoms, 5×5×5 k-mesh, further k-points of its own for the field's response): 28 s on 16 vCPUs (AMD EPYC)."]}}